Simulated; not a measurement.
{"formula": "Rb3La2YSe6", "space_group": "C2/m", "property": "orbital make-up of the electronic states", "method": {"name": "r²SCAN+rVV10, with Löwdin's projections of the states", "program": "our DFT code", "known_error": "In our tests on 61 crystals, our DFT code and VASP agreed within 0.05 eV on a centre and 1 point on a share nine times in ten, but another choice of orbitals often changes a share by 10 to 60% of itself, and typically moves a centre by 0.1 eV, or by 0.3 for an early metal's d and 0.7 for a metal's p."}, "notes": ["Our DFT code projects the states on free atoms' orbitals, made orthogonal by Löwdin's method, and our own script averages over energy, so counts and shares are approximate.", "A shell's centre is the mean energy of the middle 80% of its filled states, over all its element's atoms, and its marks are the means around their 10% and 90% points. Its count includes its share of the bonds, so a formally empty shell has one too.", "Energies are from the valence-band top, and states are counted down to −12 eV, or −17 for Rb 4p, La 5d, Y 4d and Se 4p. A shell may have gaps between its marks, so its centre is a mean and needn't be a level. Weight in a distant band can pull a mark far out, and the centre too.", "The shares of the highest filled and the lowest empty state are means over any states that are degenerate with them. Those within 0.3 eV can differ, since a flatter band nearby can outweigh that state.", "The rest of the states lies in shells that aren't named, such as most elements' outer s, or in no orbital, as between the atoms. Most metals' empty p shells aren't projected on, so their neighbours' counts and shares take in part of that weight.", "The d shells of La and Y are wide enough to take in part of the neighbours' states, so their weight in the filled states can be too high.", "The f shell of La is empty in the free atom, so its count is mixed in from other states, and its weight in the filled states depends much on the projection.", "r²SCAN puts the empty f levels of La too low, so their share of the lowest empty states can be too high.", "These states are calculated without spin–orbit coupling, which would split Rb 4p and Se 4p.", "The remaining notes are on the crystal's structure and ground state.", "The gap in r²SCAN+rVV10 is typically 20 to 30% too narrow, by our tests."], "values": {"filled_shells": {"Rb 4p": {"electrons_per_atom": 6.0, "centre_eV": -10.18, "lower_mark_eV": -10.6, "upper_mark_eV": -10.0}, "La 5d": {"electrons_per_atom": 1.7, "centre_eV": null, "lower_mark_eV": null, "upper_mark_eV": -0.8}, "La 4f": {"electrons_per_atom": 0.2, "centre_eV": -0.66, "lower_mark_eV": -3.3, "upper_mark_eV": -0.2}, "Y 4d": {"electrons_per_atom": 1.7, "centre_eV": null, "lower_mark_eV": null, "upper_mark_eV": -0.9}, "Se 4p": {"electrons_per_atom": 4.9, "centre_eV": -1.16, "lower_mark_eV": -2.1, "upper_mark_eV": -0.4}}, "shares_within_0.3_eV_of_the_valence_band_top_percent": {"Se 4p": 91, "La 4f": 4, "La 5d": 2, "the rest": 3}, "shares_within_0.3_eV_of_the_conduction_band_bottom_percent": {"La 5d": 51, "Y 4d": 21, "Se 4p": 7, "La 4f": 3, "the rest": 18}, "shares_of_the_highest_filled_state_percent": {"Se 4p": 93, "La 4f": 6, "the rest": 2}, "shares_of_the_lowest_empty_state_percent": {"La 5d": 52, "Y 4d": 22, "Se 4p": 6, "the rest": 19}}, "structure": {"cell": {"a": 7.553, "b": 13.082, "c": 8.282, "beta": 107.72}, "sites": [["Rb", "2a", 0, 0, 0], ["Rb", "4g", 0, 0.3311, 0], ["La", "4h", 0, 0.1665, 0.5], ["Y", "2d", 0, 0.5, 0.5], ["Se", "4i", 0.246, 0, 0.7028], ["Se", "8j", 0.2283, 0.3391, 0.7021]], "relaxed_in": "r²SCAN+rVV10", "starting_structure": "a calculated one from the Alexandria database"}, "ground_state": {"method": "r²SCAN+rVV10", "program": "our DFT code", "energy_above_hull_meV_per_atom": 6, "magnetic_order": "none"}, "notes_on_the_results": {"notes": ["Part of La 5d lies far down, among the s bands, which pull its lower mark down to −10.4 eV, and can pull its centre too, which comes out at −2.30 eV, so neither is given as a value.", "Part of Y 4d lies far down, among the s bands, which pull its lower mark down to −10.2 eV, and can pull its centre too, which comes out at −2.20 eV, so neither is given as a value.", "The highest energy at which Rb 4p holds most of the states is −9.78 eV, and the next band begins 7.15 eV above that."]}, "run_times": {"this_property": ["Our DFT code, r²SCAN+rVV10 single point with density of states (12 atoms, 4×4×4 k-mesh, 567-point k-mesh for the density of states): 71 s on 16 vCPUs (Intel Xeon)."]}}